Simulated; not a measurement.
{"formula": "Tl3Ce3GeS8", "space_group": "R-3m", "property": "relaxed structure and formation energy", "method": {"name": "r²SCAN+rVV10", "program": "our DFT code", "known_error": "On compounds with a large volume per atom in our tests, it missed measured formation enthalpies by 0.06 eV per atom and volumes by 1.7% on average. Its competing phases and elements may have used any of our builds. Put on one zero, their energies agreed within 0.13 meV per atom in nine of ten, but about one magnetic run in fifty ended in another state."}, "notes": ["A learned potential took the relaxation's first steps, and DFT finished it. No distortion of lower symmetry was looked for, except any that an order of spins or orbitals brings, so the crystal may be unstable against one.", "The values with spin–orbit coupling rest on a further run, with no atom moved and the spins started along c. All the others leave it out. In our tests on six compounds, our DFT code and VASP differed by 0.01 eV per atom on average in the coupling's effect on the formation energy.", "The hull is built from a list of measured and predicted phases of these elements, in the same method. Most of those were relaxed by a learned potential and then loosely by DFT, which in a few left the potential's cell as it was.", "Without spin–orbit coupling, which lowers free atoms of Tl, Pb, Bi and Po, the cohesive energy is too high.", "The states at the Fermi level are averaged over about 0.1 eV.", "A label such as S1 counts that element's sites, in the structure's order.", "Our list of phases has no other structure of this formula, so none was compared.", "r²SCAN leaves the 4f electron of trivalent Ce at the Fermi level, which can make an insulator a metal. A partly filled 4f shell has several states in r²SCAN, and a calculation can end in one that is up to 0.1 eV per atom above the lowest.", "r²SCAN+rVV10 can give a metal moments that are too large, or that the real one lacks, and can choose the wrong order.", "The moment on Ce is the spin alone, without the orbital moment, which opposes the spin and is usually larger."], "caution": "Some of these results are doubtful; see the notes after them.", "structure": {"cell": {"a": 8.134, "c": 21.919}, "sites": [["Tl", "9d", 0.5, 0, 0.5], ["Ce", "9e", 0.5, 0, 0], ["Ge", "3a", 0, 0, 0], ["S", "6c", 0, 0, 0.2645], ["S", "18h", 0.1649, 0.8351, 0.0642]], "relaxed_in": "r²SCAN+rVV10", "before_relaxation": {"source": "a calculated one from the Alexandria database", "space_group": "R-3m", "cell": {"a": 8.198, "c": 22.229}, "sites": [["Tl", "9d", 0.5, 0, 0.5], ["Ce", "9e", 0.5, 0, 0], ["Ge", "3a", 0, 0, 0], ["S", "6c", 0, 0, 0.2656], ["S", "18h", 0.1653, 0.8347, 0.0629]]}}, "values": {"formation_energy_eV_per_atom": -1.34, "energy_above_hull_meV_per_atom": 121, "cohesive_energy_eV_per_atom": 4.59, "band_gap_eV": 0.0, "states_at_fermi_level_per_eV_per_atom": 0.91, "unenhanced_sommerfeld_coefficient_mJ_per_K2_per_mol_of_atoms": 2.15, "density_g_per_cm3": 5.41, "volume_Å3_per_atom": 27.91, "magnetic_order": "ferromagnetic", "kind_of_order_is_decided_in_this_method": false, "net_moment_μB_per_formula_unit": 1.0, "formation_energy_with_spin_orbit_eV_per_atom": -1.311, "band_gap_with_spin_orbit_eV": 0.0, "states_at_fermi_level_with_spin_orbit_per_eV_per_atom": 0.92, "dimensions_of_bonding": 3, "is_polar": false, "nearest_neighbours_Å": {"Ge–S": 2.72, "Ce–S": 2.75, "Tl–S": 3.18}, "neighbours": {"Tl": "6 S (2 at 3.18 and 4 at 3.24 Å) [TlS₆ octahedron, angles 77 to 103°]", "Ce": "6 S (4 at 2.75 and 2 at 2.79 Å) [CeS₆ octahedron, angles 83 to 97°]", "Ge": "6 S at 2.72 Å [GeS₆ octahedron, angles 84 to 96°]", "S1": "3 Ce at 2.79 Å and 3 Tl at 3.18 Å", "S2": "1 Ge at 2.72 Å, 2 Ce at 2.75 Å and 2 Tl at 3.24 Å"}, "lowest_mixture_of_other_formulas": [{"formula": "Ce3S5", "space_group": "Pnma", "share_of_atoms": 0.533, "formation_energy_eV_per_atom": -2.321, "structure_is_by_analogy": true}, {"formula": "Tl4GeS4", "space_group": "Cc", "share_of_atoms": 0.45, "formation_energy_eV_per_atom": -0.496, "structure_is_from": "the Materials Project"}, {"formula": "Ge", "share_of_atoms": 0.017}], "energy_above_that_mixture_meV_per_atom": 121}, "notes_on_the_results": {"notes": ["Another state ties with parallel spins, which are shown by convention.", "Through its 6 S, Tl shares edges with 4 Tl, 4 Ce and 2 Ge, and corners with 6 Ce. Through its 6 S, Ce shares edges with 4 Tl, 4 Ce and 2 Ge, and corners with 6 Tl. Through its 6 S, Ge shares edges with 6 Tl and 6 Ce.", "The formation energy is relative to hcp Tl, fcc Ce, diamond Ge and orthorhombic S₈.", "The magnetic order is undecided, since the lowest states are too close to rank with confidence.", "Any gap is under 0.05 eV. Its Fermi level lies less than 0.1 eV below a gap of about 0.3 eV, with 2 holes between them for every 15 atoms."]}, "run_times": {"relaxation_and_ground_state": ["The learned potential PET-MAD, first guess at the structure, which DFT may not use (15 atoms): 13 s on 4 vCPUs (AMD EPYC).", "Our DFT code, r²SCAN+rVV10 single point, 2 runs (15 atoms): 11 s (5×5×5 k-mesh, light settings) and 33 s (25 k-points, spin-polarised) on 4 vCPUs.", "Our DFT code, r²SCAN+rVV10 single point, 6 runs (spin-polarised, light settings): from 17 s to 66 s (both of those: 30 atoms, 64 k-points) on 16 vCPUs, summing to 3.4 min.", "Our DFT code, r²SCAN+rVV10 relaxation, 3 runs (spin-polarised): from 16 s (15 atoms, 98 k-points, 5 steps) to 45 s (30 atoms, 108 k-points, 2 steps) on 16 vCPUs, summing to 92 s.", "Our DFT code, r²SCAN+rVV10 single point with band energies, 2 runs (15 atoms, 6×6×6 k-mesh, spin-polarised): 11 s (bands at 18 k-points) and 49 s (bands at 67 k-points) on 16 vCPUs.", "Our DFT code, r²SCAN+rVV10 single point with density of states (15 atoms, 4×4×4 k-mesh, 8×8×8 k-mesh for the density of states, spin-polarised): 2.6 min on 16 vCPUs (Intel Xeon).", "Our DFT code, r²SCAN+rVV10+SOC single point with density of states (15 atoms, 4×4×4 k-mesh, 8×8×8 k-mesh for the density of states): 10 min on 16 vCPUs (Intel Xeon).", "Together these used 5.1 vCPU-hours."]}}